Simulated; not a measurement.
{"formula": "Ga4SnSb2Te", "space_group": "I-42m", "property": "band gap", "method": {"name": "HSE06, without phonons or spin–orbit coupling, but for the values that name the coupling", "program": "dft"}, "notes": ["The change that spin–orbit coupling makes to the gap is from HSE06 made self-consistent with it.", "In our tests on 16 gaps under 4 eV, HSE06 with the coupling was 0.2 eV narrower than measured on average, and it can be 1 eV narrower in an ionic crystal.", "The remaining notes are on the crystal's structure and ground state.", "The ground state's two gaps alone don't show whether spin–orbit coupling has inverted the bands."], "values": {"band_gap_eV": 0.79, "gap_type": "direct", "valence_top_at": "Γ", "conduction_bottom_at": "Γ", "least_direct_gap_eV": 0.79, "band_gap_with_spin_orbit_eV": 0.56, "least_direct_gap_with_spin_orbit_eV": 0.56}, "structure": {"cell": {"a": 6.132, "c": 12.322}, "sites": [["Ga", "8i", 0.2407, 0.2407, 0.1266], ["Sn", "2a", 0, 0, 0], ["Sb", "4d", 0, 0.5, 0.25], ["Te", "2b", 0, 0, 0.5]], "relaxed_in": "r²SCAN+rVV10", "starting_structure": "a calculated one from the Alexandria database"}, "ground_state": {"method": "r²SCAN+rVV10", "program": "dft", "energy_above_hull_meV_per_atom": 21, "band_gap_eV": 0.45, "band_gap_with_spin_orbit_eV": 0.26, "magnetic_order": "none"}, "notes_on_the_results": {"on_the_method": {"known_error": "In our tests on 27 semiconductors to which it gave under 1 eV, HSE06 missed the measured gap by 0.2 eV on average."}}, "run_times": {"this_property": ["HSE06 single point with band energies (8 atoms, 75 k-points, bands at 2 k-points): 71 s on 16 vCPUs (Intel Xeon).", "HSE06+SOC single point (8 atoms, 75 k-points): 3.3 min on 16 vCPUs (AMD EPYC).", "HSE06+SOC single point with band energies (8 atoms, 75 k-points, bands at 3 k-points): 4.5 min on 32 vCPUs (Intel Xeon).", "Together these used 3.6 vCPU-hours."]}}